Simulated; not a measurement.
{"formula": "Au2Sb", "space_group": "C2/m", "property": "Mössbauer parameters", "of": {"nucleus": "197Au"}, "method": {"name": "r²SCAN", "program": "dft", "known_error": "Those of linear gold(I) were 11 to 38% too small, and those of square-planar gold(III) up to 1.9 mm/s off, most of all where the measured one is near zero."}, "notes": ["Spin–orbit coupling is left out, which can move the gradients at and beside Au and Sb. In our tests it moved some heavy elements' by next to nothing, and Bi's in Bi₂Se₃ by over half."], "values": {"sites": {"Au1": {"isomer_shift_mm_per_s": null, "quadrupole_splitting_mm_per_s": 0.86, "Vzz_1e21_V_per_m2": 7.71, "asymmetry": 0.59, "Vzz_axis": "at 86° to its shortest bond (to Sb)"}, "Au2": {"isomer_shift_mm_per_s": null, "quadrupole_splitting_mm_per_s": -1.63, "Vzz_1e21_V_per_m2": -14.8, "asymmetry": 0.48, "Vzz_axis": "towards a neighbouring Au"}}}, "structure": {"cell": {"a": 11.692, "b": 3.853, "c": 6.251, "beta": 111.03}, "sites": [["Au", "4i", 0.0832, 0, 0.3527], ["Au", "4i", 0.3958, 0, 0.2802], ["Sb", "4i", 0.3047, 0, 0.814]], "relaxed_in": "r²SCAN", "starting_structure": "a calculated one from the Alexandria database"}, "ground_state": {"method": "r²SCAN", "program": "dft", "energy_above_hull_meV_per_atom": 49, "magnetic_order": "none"}, "notes_on_the_results": {"notes": ["The parameters are for atoms at rest. Velocities are for the γ ray of 77.3 keV. The splitting has the sign of eQVzz, for the ground level's tabulated quadrupole moment Q of +547 mb (Stone, IAEA, INDC(NDS)-0833, 2021). A site's number counts its element's sites in the structure's order.", "At Au1 the isomer shift comes out as +2.06 mm/s.", "At Au2 the isomer shift comes out as +1.59 mm/s.", "By Löwdin's projections in the DFT code, Au1's d orbitals hold 9.69 electrons, and dxy + dx²−y² − (dxz + dyz)/2 − dz² is −0.10, with z along the axis of Vzz; Au2's d orbitals hold 9.69 electrons, and dxy + dx²−y² − (dxz + dyz)/2 − dz² is +0.05, with z along the axis of Vzz. These counts move charge from anions to cations, so they compare only between sites with like neighbours, and to about 0.03 electron. A positive imbalance makes Vzz more positive, but uneven p orbitals, which aren't counted, often outweigh it.", "The isomer shift is against a source in Pt, from the density at the nucleus by a straight line that is fitted to the measured shifts of 12 sites. It misses those by nearly a fifth of their range, so the shift isn't given as a value.", "The remaining notes are on the crystal's structure and ground state.", "Another structure of this formula, one from Alexandria in space group Pnma, lies 9 meV per atom below the crystal."]}, "run_times": {"this_property": ["r²SCAN single point with electric field gradients (6 atoms, 3,159 k-points): 29 s on 16 vCPUs (Intel Xeon).", "r²SCAN single point with electric field gradients on a coarser k-mesh as a check (6 atoms, 1,470 k-points): 52 s on 4 vCPUs (Intel Xeon).", "r²SCAN single point (6 atoms, 784 k-points): 42 s on 4 vCPUs (AMD EPYC).", "Together these used 14 vCPU-minutes."]}}